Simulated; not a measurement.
{"formula": "Ra2Cu2NpS5", "space_group": "C2/m", "property": "magnetic ground state among collinear orders", "method": {"name": "r²SCAN", "program": "dft", "known_error": "On compounds of Ce, Yb and the actinides in our tests, it told rightly whether a magnet has a net moment or is an antiferromagnet in 29 of 41, and gave moments to 30 of 43 that have no magnetic order."}, "notes": ["The moments are spins alone, and a site's is that within a sphere whose radius is about 0.4 of its atom's shortest bond.", "A label such as S2 counts that element's sites, in the structure's order.", "The values with spin–orbit coupling rest on a further run, with no atom moved and the spins started along c. All the others leave it out. A small change in an actinide's spin doesn't show that the coupling matters little.", "Nearly all the compounds of Ra from which the hull is built are copies of like elements' compounds, so a missing competing phase is likelier than usual.", "A partly filled 5f shell has several states in r²SCAN, and a calculation can end in one that is up to 0.1 eV per atom above the lowest, with another gap and another ranking of the magnetic orders.", "The moments on neptunium are the spins alone, without the orbital moment, which opposes the spin and is usually as large or larger. The real moments on neptunium, and their order, may be quite different, or they may vanish.", "r²SCAN puts the filled 5f levels of neptunium too high and the empty ones too low, so the real gap may be much wider than r²SCAN's."], "caution": "Some of these results are doubtful; see the notes after them.", "structure": {"cell": {"a": 13.986, "b": 4.117, "c": 9.415, "beta": 115.66}, "sites": [["Ra", "4i", 0.1786, 0, 0.699], ["Cu", "4i", 0.4506, 0, 0.7045], ["Np", "2a", 0, 0, 0], ["S", "2d", 0, 0.5, 0.5], ["S", "4i", 0.1375, 0, 0.3047], ["S", "4i", 0.3922, 0, 0.0638]], "relaxed_in": "r²SCAN", "starting_structure": "a guess, made by putting other elements into another crystal's structure, with its cell estimated from like compounds, by learned potentials and a fit to DFT's volumes"}, "values": {"magnetic_order": "antiferromagnetic", "kind_of_order_is_decided_in_this_method": false, "net_moment_μB_per_formula_unit": 0.0, "site_moments_μB": {"Cu": [0.04, -0.04], "Np": [3.01, -3.01], "S2": [0.04, -0.04], "S3": [0.04, -0.04]}, "with_spin_orbit": {"sizes_of_spin_moments_μB": {"Np": 2.84}}, "without_it_on_the_same_k_points": {"sizes_of_spin_moments_μB": {"Np": 3.01}}, "list_of_orders": [{"order": "the ground state's order (spins opposed in none of the Np–Np pairs at 4.12 Å, all at 7.29 Å and none at 9.21 Å)", "energy_meV_per_magnetic_atom": -0.9}, {"order": "spins opposed in none of the Np–Np pairs at 4.12 Å, none at 7.29 Å and all at 9.21 Å", "energy_meV_per_magnetic_atom": -0.5}, {"order": "parallel spins", "energy_meV_per_magnetic_atom": 0}, {"order": "spins opposed in none of the Np–Np pairs at 4.12 Å, all at 7.29 Å and all at 9.21 Å", "energy_meV_per_magnetic_atom": 0.2}, {"order": "spins opposed in all of the Np–Np pairs at 4.12 Å, half at 7.29 Å and half at 9.21 Å", "energy_meV_per_magnetic_atom": 2.5}]}, "ground_state": {"method": "r²SCAN", "program": "dft", "energy_above_hull_meV_per_atom": 0}, "notes_on_the_results": {"notes": ["By their coarse meshes of k-points, the list's energies can be several meV off.", "The magnetic order is undecided, since the lowest states are too close to rank with confidence. One of them has a net moment of 3.0 μB per formula unit, and the values are for another. Spins are parallel out to 4.12 Å, and opposed in all of the Np–Np pairs at 7.29 Å and in none at 8.23 Å.", "This is the lowest state found from five collinear starts. The list's distances and energies, per Np, are from rougher runs with fewer k-points, on the structure relaxed from parallel spins. With the full k-points, and relaxed only where that promised a gain, this state lies 0.8 meV per Np below parallel spins. Relaxing this order promised next to no gain, so its structure is the one to which the parallel start relaxed. The gap depends on the order: in r²SCAN and on the same k-points, another state, with a net moment of 3.0 μB per formula unit, has a gap that is 0.06 eV narrower."]}}